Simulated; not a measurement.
{"material": "amorphous As₄₁Te₅₉", "family": "infrared chalcogenide glasses", "design": {"base": "As", "second": "Te", "second_percent": 59, "third": null, "third_percent": 0, "fourth": null, "fourth_percent": 0}, "nominal_atomic_percent": {"As": 41.0, "Te": 59.0}, "method": "One cell of this glass. A learned potential (a NEP) made a melt of about 100 atoms at 1400 K. The DFT code then cooled it on r²SCAN+rVV10's own forces, from 1200 to 300 K at 14 K/ps under 0.3 GPa, at Γ, with large-core PAW datasets, a cutoff of 300 eV, a smearing of 0.15 eV, steps of 12 fs and a loose convergence of the electrons. It then relaxed the atoms and the volume at 0 K, with its usual datasets. One cell's values scatter about the glass's. The load was chosen to bring six trial glasses near their measured densities when a learned potential cooled them. So fast a quench leaves more disorder than a real glass has, and the composition may really crystallise or unmix. The DFT code calculated the cells in r²SCAN+rVV10 at Γ, without spin. A cell counts as relaxed if no force is over 0.15 eV/Å. A learned potential proposes how the ions follow a strain or a field, and directions in which it slides are pinned. That can leave one cell's modulus a fifth too high. The moduli are Voigt's averages, an upper bound. Neighbours are counted within 0.4 Å of the sum of their covalent radii but not across four-membered rings, and their means are over the atoms. The mean bond length averages each kind of bond's median. The formation energy is from the elements' crystals, in the same build and at the same cutoff but on their own k-meshes, with no correction. The electrons' responses are plain r²SCAN's. ε∞ and the Born charges are by perturbation theory, on a shifted 2×2×2 mesh. The spectrum is the DFT code's, of independent electrons on a 2×2×2 mesh, with the empty bands raised by HSE06's shift. Tauc's line is fitted where α is 100,000 to 400,000 per cm. The index is at 1550 nm, from that spectrum alone. The index leaves out the defects' absorption, below the Tauc gap or under 0.25 eV in r²SCAN. From that cut up to the foot of the range of Tauc's fit, or to 0.2 eV above the cut if that is higher, ε₂ is capped by a curve of Tauc's form, (1 − cut/E)², which is scaled to meet the spectrum there, so that ε₂ falls to zero with no step. That shape is a choice. The cut, and the share of ε₂ that the cap keeps, are the whole glass's. A nearly gapless cell's index can be a fifth from the others'. In plain r²SCAN this cell's gap is 0.60 eV at Γ, but 0.53 eV on the spectrum's mesh, so a gap at Γ overstates its band gap.", "check_against_measurements": "None of these values has been checked against measurements.", "atoms_in_the_cell": {"As": 40, "Te": 58}, "density_g_per_cm3": 5.227, "youngs_modulus_gpa": null, "mean_coordination": 2.49, "mean_bond_length_angstrom": 2.654, "formation_energy_ev_per_atom": 0.11, "static_dielectric_constant": 22.263, "refractive_index": 3.98, "tauc_gap_ev": 0.883, "bulk_modulus_gpa": null, "shear_modulus_gpa": null, "electronic_dielectric_constant": 14.202, "hse06_gap_between_levels_at_gamma_ev": 0.872, "failures": [], "structure_relaxed_by_dft": {"cubic_cell_side_angstrom": 14.893, "positions_angstrom": {"As": [[0.697, 7.388, 4.071], [4.14, 1.536, 13.768], [11.461, 3.482, 10.168], [10.272, 5.903, 12.858], [2.456, 13.242, 7.777], [10.628, 2.151, 6.877], [3.723, 6.046, 6.107], [6.513, 13.275, 13.938], [5.649, 9.346, 1.085], [6.628, 5.132, 14.871], [8.567, 11.749, 11.603], [7.866, 11.144, 13.926], [7.459, 10.164, 2.615], [5.776, 9.071, 10.439], [1.434, 6.925, 6.417], [4.356, 11.63, 7.61], [10.162, 10.337, 10.355], [7.804, 3.937, 5.135], [2.919, 3.343, 0.04], [13.77, 11.434, 14.65], [3.59, 2.127, 7.702], [0.783, 12.589, 6.073], [2.6, 2.201, 2.229], [0.828, 6.892, 13.114], [4.226, 8.248, 2.769], [13.32, 0.026, 11.258], [12.682, 2.444, 8.311], [14.578, 13.808, 14.752], [5.995, 6.882, 3.802], [0.943, 11.079, 13.3], [10.802, 13.534, 13.607], [6.408, 11.46, 10.41], [12.52, 0.058, 8.955], [10.492, 11.07, 7.062], [9.523, 8.131, 9.323], [11.642, 2.007, 4.576], [6.929, 8.992, 4.751], [0.57, 7.864, 10.856], [10.688, 8.621, 7.093], [0.335, 4.863, 7.179]], "Te": [[2.131, 8.879, 14.211], [3.153, 3.55, 5.497], [2.898, 13.479, 11.778], [12.263, 2.143, 12.304], [11.482, 9.302, 12.376], [6.38, 12.489, 3.245], [3.974, 5.744, 8.736], [0.417, 14.356, 2.299], [14.213, 3.932, 4.962], [7.845, 6.546, 1.86], [0.996, 3.277, 11.381], [5.412, 3.006, 12.0], [3.297, 14.603, 1.659], [6.21, 2.254, 8.191], [4.011, 5.424, 12.191], [9.352, 8.144, 13.833], [12.287, 0.106, 0.297], [0.499, 2.835, 14.034], [2.4, 11.906, 4.1], [10.404, 11.54, 4.461], [9.527, 0.765, 3.437], [9.231, 7.715, 5.092], [13.114, 6.521, 4.227], [4.707, 14.438, 9.916], [5.018, 2.839, 3.034], [12.871, 11.18, 8.211], [3.52, 9.747, 9.273], [1.532, 5.201, 2.847], [13.69, 7.42, 14.708], [7.123, 8.382, 8.288], [6.65, 5.215, 8.397], [12.052, 9.207, 2.887], [3.468, 6.376, 1.102], [9.975, 11.734, 0.467], [6.953, 0.039, 11.834], [9.914, 4.663, 6.606], [4.112, 11.47, 0.957], [10.033, 14.532, 9.609], [7.913, 12.678, 5.56], [7.642, 1.351, 5.72], [8.842, 0.281, 14.206], [4.856, 11.493, 12.641], [6.239, 6.927, 12.972], [8.796, 3.978, 13.909], [13.166, 6.434, 7.752], [13.398, 6.314, 10.501], [14.473, 10.323, 11.194], [14.394, 10.429, 2.119], [13.062, 0.043, 5.541], [3.531, 0.037, 6.061], [8.828, 3.469, 2.738], [0.942, 0.706, 10.42], [0.203, 10.157, 6.878], [9.17, 2.252, 9.998], [11.99, 5.285, 14.741], [3.499, 9.979, 5.725], [13.047, 12.836, 3.722], [5.878, 1.148, 0.865]]}}, "notes_on_the_results": {"why_null": "Values of youngs_modulus_gpa, bulk_modulus_gpa and shear_modulus_gpa that aren't known to be sound are left out."}, "run_times": ["melt and quench on a learned NEP in LAMMPS, and an anneal on PET-MAD-S 1.6, of which only 4 hot melts are used here, 6 runs (98 to 102 atoms): 855 to 1,251 s each on 4 vCPUs (AMD EPYC, Intel Xeon).", "r²SCAN+rVV10 dynamics in the DFT code, for one of a quench's four stages, 16 runs (98 to 102 atoms): 151 to 280 s each on one H100.", "r²SCAN+rVV10 relaxation, 4 runs (98 to 102 atoms): 379 to 721 s each on 8 vCPUs (Intel Xeon).", "r²SCAN optical spectrum and HSE06 levels in the DFT code, 4 runs (98 to 102 atoms): 221 to 504 s each on 16 vCPUs (AMD EPYC, Intel Xeon).", "r²SCAN+rVV10 elastic constants in the DFT code, with the ions' moves proposed by the learned potential PET-MAD-S 1.6, 4 runs (98 to 102 atoms): 190 to 424 s each on 16 vCPUs (AMD EPYC, Intel Xeon).", "r²SCAN response to a field in the DFT code, 4 runs (98 to 102 atoms): 23 to 33 s each on one H100.", "r²SCAN+rVV10 force constants in the DFT code, along moves proposed by the learned potential PET-MAD-S 1.6, 4 runs (98 to 102 atoms): 171 to 364 s each on 16 vCPUs (AMD EPYC, Intel Xeon)."]}